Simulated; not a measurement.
{"formula": "Ca5Ge3O", "space_group": "I4/mcm", "property": "magnetic ground state among collinear orders", "method": {"name": "r²SCAN", "program": "dft", "known_error": "On metals with no moment on V to Ni or in an f shell in our tests, it told rightly whether a magnet has a net moment or is an antiferromagnet in 4 of 7, gave moments to 7 of 18 that have no magnetic order, and made weak magnets' moments several times too large. Its competing phases and elements may have used any of our builds. Put on one zero, their energies agreed within 0.13 meV per atom in nine of ten, but about one magnetic run in fifty ended in another state."}, "notes": ["The moments are spins alone, and a site's is that within a sphere whose radius is about 0.4 of its atom's shortest bond.", "A label such as Ca1 counts that element's sites, in the structure's order."], "caution": "Some of these results are doubtful; see the notes after them.", "values": {"magnetic_order": "antiferromagnetic", "kind_of_order_is_decided_in_this_method": true, "net_moment_μB_per_formula_unit": 0.0, "site_moments_μB": {"Ca1": [0.08, -0.08], "Ge2": [0.13, -0.13]}, "list_of_orders": [{"order": "the ground state's order", "energy_meV_per_magnetic_atom": -13.4}, {"order": "parallel spins", "energy_meV_per_magnetic_atom": 0}, {"order": "no moments", "energy_meV_per_magnetic_atom": 6.1}]}, "structure": {"cell": {"a": 7.753, "c": 14.647}, "sites": [["Ca", "4c", 0, 0, 0], ["Ca", "16l", 0.1572, 0.6572, 0.1579], ["Ge", "4a", 0, 0, 0.25], ["Ge", "8h", 0.387, 0.887, 0], ["O", "4b", 0, 0.5, 0.25]], "relaxed_in": "r²SCAN", "starting_structure": "a calculated one from the Alexandria database"}, "ground_state": {"method": "r²SCAN", "program": "dft", "energy_above_hull_meV_per_atom": 99}, "notes_on_the_results": {"notes": ["By their coarse meshes of k-points, the list's energies can be several meV off.", "Spins are parallel out to 6.84 Å, and opposed in all of the Ca1–Ca1 pairs at 7.32 Å and in none of the Ca1–Ge2 pairs at 7.50 Å. The spins form alternating (001) layers, 7.3 Å apart. Only some starts reach its moments, and DFT often gives such a metal moments that the real one lacks, so this one's may not be real.", "This is the lowest state found from seven collinear starts. The list's distances and energies, per magnetic atom, are from rougher runs with fewer k-points, on the structure relaxed from parallel spins. With the full k-points, and relaxed only where that promised a gain, this state lies 13.2 meV per magnetic atom below parallel spins. Relaxing this order promised next to no gain, so its structure is the one to which the parallel start relaxed. The list leaves out further states, from −7.2 up. The atoms that count as magnetic here are 1/5 of the Ca and 2/3 of the Ge."]}}